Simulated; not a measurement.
{"formula": "La2RhIr4Ge3", "space_group": "P-4m2", "property": "Mössbauer parameters", "of": {"nucleus": "193Ir"}, "method": {"name": "r²SCAN", "program": "dft", "known_error": "These runs use's own PAW data, which differ from the ground state's."}, "notes": ["Spin–orbit coupling is left out, which can move the gradients at and beside Ir. In our tests it moved some heavy elements' by next to nothing, and Bi's in Bi₂Se₃ by over half.", "Where the asymmetry is near 1, the signs and Vzz's axis say little."], "structure": {"cell": {"a": 4.246, "c": 10.362}, "sites": [["La", "2g", 0, 0.5, 0.2498], ["Rh", "1a", 0, 0, 0], ["Ir", "1c", 0.5, 0.5, 0.5], ["Ir", "1d", 0, 0, 0.5], ["Ir", "2g", 0, 0.5, 0.8663], ["Ge", "1b", 0.5, 0.5, 0], ["Ge", "2g", 0, 0.5, 0.6283]], "relaxed_in": "r²SCAN", "starting_structure": "a calculated one from the Alexandria database"}, "values": {"sites": {"Ir1": {"isomer_shift_mm_per_s": -0.42, "quadrupole_splitting_mm_per_s": 1.37, "Vzz_1e21_V_per_m2": 8.88, "asymmetry": 0, "Vzz_axis": "along c"}, "Ir2": {"isomer_shift_mm_per_s": -0.56, "quadrupole_splitting_mm_per_s": 1.17, "Vzz_1e21_V_per_m2": 7.58, "asymmetry": 0, "Vzz_axis": "along c"}, "Ir3": {"isomer_shift_mm_per_s": 0.72, "quadrupole_splitting_mm_per_s": -2.04, "Vzz_1e21_V_per_m2": -11.6, "asymmetry": 0.94, "Vzz_axis": "along c (towards a neighbouring Ge)"}}, "mean_isomer_shift_mm_per_s": 0.12}, "ground_state": {"method": "r²SCAN", "program": "dft", "energy_above_hull_meV_per_atom": 69, "magnetic_order": "none"}, "notes_on_the_results": {"notes": ["The parameters are for atoms at rest. Velocities are for the γ ray of 73 keV. The splitting has the sign of eQVzz, for the ground level's tabulated quadrupole moment Q of +751 mb (Stone, IAEA, INDC(NDS)-0833, 2021). A site's number counts its element's sites in the structure's order.", "By Löwdin's projections in the DFT code, Ir1's d orbitals hold 8.07 electrons, and dxy + dx²−y² − (dxz + dyz)/2 − dz² is −0.17, with z along the axis of Vzz; Ir2's d orbitals hold 8.08 electrons, and dxy + dx²−y² − (dxz + dyz)/2 − dz² is −0.19, with z along the axis of Vzz; Ir3's d orbitals hold 8.05 electrons, and dxy + dx²−y² − (dxz + dyz)/2 − dz² is +0.03, with z along the axis of Vzz. These counts move charge from anions to cations, so they compare only between sites with like neighbours, and to about 0.03 electron. A positive imbalance makes Vzz more positive, but uneven p orbitals, which aren't counted, often outweigh it.", "The isomer shift is against Ir metal, from the density at the nucleus by a straight line that is fitted to the measured shifts of 7 sites. So few sites make the known error itself unsure, and five of them are complex ions, which we calculated in salts of our own choice."]}, "run_times": {"this_property": ["r²SCAN single point with electric field gradients (10 atoms, 2,250 k-points): 6.7 min on 4 vCPUs (Intel Xeon).", "r²SCAN single point with electric field gradients on a coarser k-mesh as a check (10 atoms, 968 k-points): 59 s on 4 vCPUs (Intel Xeon).", "r²SCAN single point (10 atoms, 486 k-points): 50 s on 4 vCPUs (AMD EPYC).", "Together these used 34 vCPU-minutes."]}}